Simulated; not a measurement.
{"formula": "La2Rh3InAs4", "space_group": "P-4m2", "property": "plasma frequency and Fermi velocity", "method": {"name": "r²SCAN", "program": "The DFT code and BoltzTraP2 26.3.1", "known_error": "In our tests on 28 metals, its plasma frequencies missed the measured ones by 13% in the median and were mostly too high, most of all in the magnets Fe and FeSn, at 1.7 and 2.6 times the measured."}, "notes": ["BoltzTraP2 interpolated the bands from 252 irreducible k-points. The sums over the Fermi surface are at 300 K, without spin–orbit coupling. The plasma frequency is Drude's, unscreened. All electrons are taken to have one mean free path λ, which isn't calculated. Correlations that make electrons heavier are left out."], "values": {"plasma_frequency_eV": 3.28, "rms_fermi_velocity_1e5_m_per_s": 4.77, "resistivity_times_mean_free_path_1e-16_ohm_m2": 23.9, "lowest_plasma_frequency_eV": 2.29, "highest_plasma_frequency_eV": 3.67, "resistivity_times_mean_free_path_along_best_axis_1e-16_ohm_m2": 20.0, "resistivity_times_mean_free_path_along_worst_axis_1e-16_ohm_m2": 39.3}, "structure": {"cell": {"a": 4.376, "c": 10.379}, "sites": [["La", "2g", 0, 0.5, 0.2688], ["Rh", "1a", 0, 0, 0], ["Rh", "2g", 0, 0.5, 0.61], ["In", "1b", 0.5, 0.5, 0], ["As", "1c", 0.5, 0.5, 0.5], ["As", "1d", 0, 0, 0.5], ["As", "2g", 0, 0.5, 0.8456]], "relaxed_in": "r²SCAN", "starting_structure": "a calculated one from the Alexandria database"}, "ground_state": {"method": "r²SCAN", "program": "dft", "energy_above_hull_meV_per_atom": 135, "magnetic_order": "none"}, "notes_on_the_results": {"notes": ["The plasma frequency is 3.67 eV in the ab plane and 2.29 along c, with a root mean square of 3.28. On their own k-mesh, these sums have 0.36 states per eV and atom at the Fermi level.", "The resistivity times λ is 20.0 × 10⁻¹⁶ Ω m² in the ab plane and 39.3 along c, with a harmonic mean of 23.9."]}, "run_times": {"this_property": ["r²SCAN single point with band energies (10 atoms, 256 k-points, bands at 50 k-points): 50 s on 4 vCPUs (Intel Xeon).", "r²SCAN single point with band energies, 4 runs (10 atoms, 256 k-points): from 17 s (bands at 115 k-points) to 60 s (bands at 320 k-points) on 16 vCPUs (Intel Xeon), summing to 2.3 min.", "BoltzTraP2, band interpolation and Boltzmann transport, 3 runs (10 atoms): from 4 s (5 bands, 50 irreducible k-points) to 6 s (6 bands, 252 irreducible k-points) on 4 vCPUs (AMD EPYC), summing to 15 s.", "Together these used 41 vCPU-minutes."]}}